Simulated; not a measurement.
{"formula": "PtS2", "space_group": "R-3m", "property": "point defect", "of": {"defect": "F on S's site"}, "method": {"name": "r²SCAN+rVV10 supercell at one k-point, searched from several starting structures in PBEsol, corrected for its size, and set against HSE06's band edges", "program": "VASP 6.6.1, with our DFT code for the band edges and the permittivity, and pydefect 0.10.1 for the correction"}, "notes": ["Charges from +1 to −3 were calculated, in a supercell of 48 atoms whose images lie 9.8 Å apart. There, at one mean-value k-point, away from Γ, VASP relaxed 19 defect structures with PBEsol, and then, with r²SCAN+rVV10, the best at each charge that the defect held. A relaxation stops, often at its first step in the second functional, once it is predicted to gain under 4 meV more in the first or 8 meV in the second, and that gain is counted. One that runs out of steps may have up to 50 meV left. The size correction (after Kumagai and Oba) uses a static permittivity of 6.2 to 15.1 by axis.", "F₂ is taken as no richer than at 1000 K and 1 bar, and all else is at 0 K.", "The remaining notes are on the crystal's structure and ground state.", "The gap in r²SCAN+rVV10 is typically 20 to 30% too narrow, by our tests."], "caution": "Some of these results are doubtful; see the notes after them.", "structure": {"cell": {"a": 3.529, "c": 16.569}, "sites": [["Pt", "3a", 0, 0, 0], ["S", "6c", 0, 0, 0.2583]], "relaxed_in": "r²SCAN+rVV10", "starting_structure": "a calculated one from the Open Quantum Materials Database"}, "values": {"host_band_gap_eV": 1.76, "stable_charges": [1, 0, -1], "transition_levels": [{"charges": "+1/0", "above_valence_band_eV": 1.0, "below_conduction_band_eV": 0.76}, {"charges": "0/-1", "above_valence_band_eV": 1.47, "below_conduction_band_eV": 0.29}], "formation_energy_with_fermi_level_at_valence_band_top_eV": {"+1": 0.2, "0": 1.21, "-1": 2.67, "-2": 4.63, "-3": 6.83}, "formation_energy_with_fermi_level_in_mid_gap_eV": 1.08, "growth_for_these_energies": {"favours_the_defect": "most", "chemical_potentials_from_elements_at_0_K_eV": {"F": -2.24, "S": -0.27}, "in_equilibrium_with": ["solid PtS from the Materials Project", "solid SF₆ from the Materials Project"]}, "unpaired_electrons": {"+1": 0, "0": 1, "-1": null}, "capture_of_a_carrier": {"charge_before": 0, "captures": "hole", "zero_phonon_line_eV": 1.0, "relaxation_energy_eV": 0.12, "mean_phonon_energy_meV": 34, "huang_rhys_factor": 3.6, "classical_barrier_to_nonradiative_capture_eV": 1.55, "emission_peak_if_radiative_eV": 0.88, "emission_width_at_300_K_eV": 0.2}}, "ground_state": {"method": "r²SCAN+rVV10", "program": "our DFT code", "energy_above_hull_meV_per_atom": 9, "magnetic_order": "none"}, "notes_on_the_results": {"notes": ["Aligned by the mean electrostatic potential, HSE06's valence-band top lies 0.34 eV below r²SCAN+rVV10's, and its conduction-band bottom 0.28 eV above r²SCAN+rVV10's, whose gap is 1.14 eV with the supercell's settings. These values leave out spin–orbit coupling, which widens the ground state's gap by 0.02 eV. Unless it is said below, a deep level stays put while those edges move, so its depth changes by that edge's shift.", "At a charge of +1, it has 3 Pt at 2.28 Å, where S had 3 Pt at 2.39 Å. At a charge of 0, with one unpaired electron and 58% of the atoms' spin on two Pt and one S, it has 3 Pt at 2.20 to 2.40 Å, where S had 3 Pt at 2.39 Å. At a charge of −1, it has 3 Pt at 2.11 to 2.53 Å, where S had 3 Pt at 2.39 Å, and lies 0.3 Å off the site.", "At a charge of −3 it or the atoms near it can rearrange, but the best such structure that was found misses being stable by 0.64 eV where it comes nearest: it has 1 Pt at 2.03 Å, where S had 3 Pt at 2.39 Å (of which 2 Pt are now 2.88 Å away), and lies 0.8 Å off the site.", "At a charge of 0 the defect can capture a hole from the valence-band top, which frees 1.00 eV. The atoms then move, by 1.2 amu^½ Å in mass-weighted distance, and give 0.12 eV to phonons, so the emission peaks at 0.88 eV. By the forces that set off that motion, the phonons' mean energy is 34 meV, and so the Huang–Rhys factor is 3.6. That makes the band 0.15 eV wide at half its height in the cold, and 0.20 eV at 300 K. The two states' parabolas cross 1.5 eV up, which is the classical barrier to capture without light. Any error in HSE06's gap passes into these energies. Stiff modes rule the phonons' mean energy, so the Huang–Rhys factor is a lower bound. In our tests in GaN, this method's emission peaks were 0.15 to 0.9 eV too low.", "The spin isn't settled, since with two unpaired electrons the charge of −1 lies only about 0.11 eV higher than with none.", "The size correction reaches 1.9 eV, so the energy at a charge of −3 is less sure. Each charge's spin was chosen at a k-point that splits degenerate levels, and in PBEsol unless another came close there, so a higher one may be the true one. Only the nearest neighbours are listed, so longer bonds may be left out.", "The remaining notes are on the crystal's structure and ground state.", "The crystal lies 9 meV per atom above another structure of this formula, a measured one (COD 1541044) in space group P-3m1."], "on_the_method": {"known_error": "Twenty donors' levels were 0.15 eV from measured ones on average, but the seven deeper than 0.1 eV were 0.4 off and the worst 1.4; formation energies were 0.5 eV off for Schottky and Frenkel pairs, nearly all in halides, and a like calculation of neutral oxygen vacancies was 0.8 eV off."}}, "run_times": {"this_property": ["Our DFT code, r²SCAN single point, 2 runs (3 atoms): 4 s (196 k-points) and 9 s (784 k-points) on 4 vCPUs.", "Our DFT code, r²SCAN single point with band energies, 2 runs (3 atoms, 196 k-points): 4 s (bands at 31 k-points) and 5 s (bands at 100 k-points) on 4 vCPUs (Intel Xeon).", "Our DFT code, HSE06 single point with band energies, 2 runs (3 atoms, 256 k-points): 11 s (bands at 1 k-point) and 16 s (bands at 4 k-points) on 16 vCPUs.", "Our DFT code, r²SCAN single point with band energies (3 atoms, 320 k-points, bands at 4 k-points): 4 s on 4 vCPUs (AMD EPYC).", "Our DFT code, r²SCAN DFPT Γ-point phonons, permittivity and Born charges with their ground state (3 atoms, 392 k-points, further k-points of its own for the field's response): 26 s on 4 vCPUs (Intel Xeon).", "pydefect, finite-size charge corrections, 27 runs: 2 to 3 s each on 4 vCPUs (AMD EPYC), summing to 56 s.", "Its runs, timed or not, include those on the perfect crystal, and any on an element, but not those behind its hull of competing phases."]}}